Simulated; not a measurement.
{"formula": "VSeS", "space_group": "P3m1", "property": "magnetocrystalline anisotropy and orbital moments", "method": {"name": "r²SCAN with spin–orbit coupling, in the projected form, by second variation, summed by tetrahedra", "program": "dft", "known_error": "On 20 ferromagnetic metals in our tests, given their measured structures and orders, it had the measured easy direction for 16 and the anisotropy constant within a factor of two for 10, but another order can reverse its sign. r²SCAN has no unique form for spins that can tilt. On 60 random magnets with small cells, in the DFT code but with smearing, older PAW data and coarser k-meshes, the spin–orbit part in its multicollinear form, which we trust less, differed from the projected form's by a median of 21%, and had the other sign for 6. In the projected form, second variation came within 10% of self-consistent runs for 56 of the 58 of those that had both."}, "notes": ["The anisotropy is for 0 K, and includes the dipolar energy. We haven't tested the orbital moments against measurements.", "The remaining notes are on the crystal's structure and ground state.", "Without a U, r²SCAN+rVV10 can turn an insulating sulfide or selenide with moments into a metal, as r²SCAN did GaV₄S₈ in our tests, though most such metals had no gap in HSE06 either.", "r²SCAN+rVV10 can give a metal moments that are too large, or that the real one lacks, and can choose the wrong order."], "caution": "The crystal's structure or ground state is in some doubt; see the notes after the results.", "values": {"anisotropy_constant_MJ_per_m3": -1.12, "anisotropy_energy_meV_per_magnetic_atom": -0.4, "easy_plane_at_right_angles_to": "c", "direction_is_clear_of_the_k_point_error": true, "field_that_turns_it_out_of_the_plane_T": 13, "spin_magnetisation_T": 0.21, "orbital_moments_μB": {"spins along c": {"V": -0.017, "Se": 0.005, "S": -0.001}, "spins along a": {"V": -0.02, "Se": 0.011, "S": 0.002}}}, "structure": {"cell": {"a": 3.333, "c": 5.948}, "sites": [["V", "1a", 0, 0, 0], ["Se", "1b", "1/3", "2/3", 0.2694], ["S", "1c", "2/3", "1/3", 0.774]], "relaxed_in": "r²SCAN+rVV10", "starting_structure": "a calculated one from the Alexandria database"}, "ground_state": {"method": "r²SCAN+rVV10", "program": "dft", "energy_above_hull_meV_per_atom": 40, "magnetic_order": "ferromagnetic", "kind_of_order_is_decided_in_this_method": false}, "notes_on_the_results": {"notes": ["Spin–orbit coupling is added to the collinear state by second variation. In r²SCAN the spin moments within atomic spheres are V 1.12, Se −0.16, S −0.08 μB.", "The spins lie in the plane at right angles to c. Along c they cost 0.399 meV per magnetic atom more, so K = −1.12 MJ/m³, to within about 0.06 from the k-points and how they are summed.", "In meV per magnetic atom, the energy along a less that along c is made of −0.352 from spin–orbit coupling in second variation with smearing, −0.036 from removing the smearing and −0.011 from the dipolar fields between the atoms (without a sample's shape). Half the change in each element's spin–orbit energy is V −0.015, Se −0.305, S −0.011. That splits what two elements cause together equally between them, and would add up to the first part if second order were exact.", "Orbital moments are means over a site's atoms, projected on orthogonalised (Löwdin) atomic orbitals, in second variation, and positive where parallel to the atom's spin.", "As a magnet it has no easy axis, and so no magnetic hardness.", "The dipolar part is summed over the spin density of the run without spin–orbit coupling. It leaves out each atom's field on itself, taking an atom to be all the points that lie nearest to it. With touching spheres as the atoms, it would be −0.010 meV per magnetic atom, in place of −0.011.", "In its projected form, r²SCAN sees the spin density only along the direction that is being tested, so a tilt of the spins away from that direction has no exchange field.", "The finest k-mesh has 22,869 points. The directions' energies are summed on it by tetrahedra, which have no smearing but converge more slowly with the k-mesh. The density, the spin and orbital moments and the elements' shares have a Gaussian smearing of 0.1 eV. The PAW data and the cutoff, of 495 eV, are the defaults of the DFT code.", "The remaining notes are on the crystal's structure and ground state.", "The magnetic order is undecided, since the lowest states are too close to rank with confidence."]}, "run_times": {"this_property": ["r²SCAN single point (3 atoms, 847 k-points, spin-polarised): 25 s on 4 vCPUs (Intel Xeon).", "NumPy and SciPy, dipolar sum over the spin density: 4 s on 4 vCPUs (Intel Xeon).", "r²SCAN single point with force-theorem magnetic anisotropy, continued from the converged state, 2 runs (3 atoms, 847 k-points, spin-polarised): 2.8 min (6,776-point k-mesh for the non-self-consistent bands) and 5.3 min (22,869-point k-mesh for the non-self-consistent bands) on 4 vCPUs (Intel Xeon).", "Together these used 34 vCPU-minutes."]}}